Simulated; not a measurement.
{"formula": "AmTiO3Cl", "space_group": "C2/m", "property": "effective masses", "method": {"name": "r²SCAN without spin–orbit coupling or phonons, as the bare bands' conductivity masses, averaged over each edge's carriers at 300 K", "program": "The DFT code and BoltzTraP2 26.3.1"}, "notes": ["A carrier's mass is the harmonic mean over directions.", "The distance to the next band is the least at one k-point, among the states within 0.1 eV of the edge.", "A density-of-states mass is that of one band with both spins which would hold as many carriers.", "The moments are held in their order, which a real crystal may have lost at 300 K. Another order, even of nearly the same energy, can halve or double a heavy mass.", "Values are capped at 50 mₑ. A heavier mass is only rough, and the interpolation's noise can make it far too light.", "In reality an actinide's 5f bands are much changed by spin–orbit coupling and by correlation, which are left out, so the figures for any edge that is made of them are only a rough guide.", "Coordinates of k are in the reciprocal axes of the conventional cell.", "The remaining notes are on the crystal's structure and ground state.", "Nearly all the compounds of Am from which the hull is built are copies of like elements' compounds, so a missing competing phase is likelier than usual.", "A partly filled 5f shell has several states in r²SCAN, and a calculation can end in one that is up to 0.1 eV per atom above the lowest, with another gap and another ranking of the magnetic orders. In our tests against measurement, r²SCAN bound trivalent americium too weakly, by about 0.8 eV for each Am atom, and tetravalent by 0.4. So it can make americium divalent where it really isn't.", "The ground state's moments on americium are the spins alone, without the orbital moments that spin–orbit coupling brings. In trivalent americium, the usual kind, the orbital moment cancels the spin, so americium may really have no moment.", "r²SCAN puts the filled 5f levels of americium too high and the empty ones too low, so the real gap may be much wider than r²SCAN's, as it was by 1.5 to 2 eV in our tests of three dioxides.", "The ground state's two gaps alone don't show whether spin–orbit coupling has inverted the bands.", "With spin–orbit coupling a gap in r²SCAN is usually too narrow, unless the bands are inverted, so it needn't be nearer the real one than the gap without.", "r²SCAN can choose the wrong magnetic order, or give one to a crystal that really has none."], "caution": "Some of these results are doubtful; see the notes after them.", "values": {"electron_mass_mₑ": 4.6, "electron_masses_by_direction_mₑ": {"along b": 2.6, "at 3° from a": 4.0, "at 3° from the normal to the ab plane": "over 50"}, "electron_density_of_states_mass_mₑ": 3.3, "effective_density_of_conduction_states_at_300_K_per_cm3": 1.5e+20, "conduction_bottom_at": "Γ", "distance_to_the_next_conduction_band_of_its_spin_eV": 0.05, "distance_to_the_conduction_bottom_of_the_other_spin_eV": 1.31, "hole_mass_mₑ": 7.5, "hole_masses_by_direction_mₑ": {"along b": 6.2, "at 16° from [101]": 6.6, "at 13° from [10−1]": 11}, "hole_density_of_states_mass_mₑ": 6.4, "effective_density_of_valence_states_at_300_K_per_cm3": 4.1e+20, "valence_top_at": "near k = (0.04, 0.17, 0.48)", "distance_to_the_next_valence_band_of_its_spin_eV": 0.04, "distance_to_the_valence_top_of_the_other_spin_eV": 2.2}, "structure": {"cell": {"a": 9.785, "b": 3.928, "c": 10.215, "beta": 106.64}, "sites": [["Am", "4i", 0.22, 0, 0.2044], ["Ti", "4i", 0.3795, 0, 0.5641], ["O", "4i", 0.1682, 0, 0.4397], ["O", "4i", 0.3536, 0, 0.7386], ["O", "4i", 0.4234, 0, 0.3805], ["Cl", "4i", 0.1121, 0, 0.9]], "relaxed_in": "r²SCAN", "starting_structure": "a guess, made by putting other elements into another crystal's structure, with its cell estimated from like compounds, by learned potentials and a fit to DFT's volumes"}, "ground_state": {"method": "r²SCAN", "program": "dft", "energy_above_hull_meV_per_atom": 0, "magnetic_order": "ferromagnetic", "kind_of_order_is_decided_in_this_method": false}, "notes_on_the_results": {"notes": ["Spin–orbit coupling, which is left out, takes much of r²SCAN's gap, so the real masses may be far from these, and even several times lighter.", "Electrons, whose edge lies at Γ: 2.60 mₑ along b, 4.00 at 3° from a and 66 at 3° from the normal to the ab plane, with a harmonic mean of 4.62. Their density-of-states mass, that of one band with both spins which would hold as many carriers as all their valleys do, is 3.31 mₑ. At the edge's own wavevector, the next band of its spin lies 0.10 eV higher. Among the states within 0.1 eV of the edge, that vertical distance falls to about 0.05 eV. The other spin's edge lies about 1.31 eV higher.", "The gap of these bands, 0.35 eV, is well under HSE06's, 2.88, so their edges may be other states than the real ones, or have other shapes.", "The remaining notes are on the crystal's structure and ground state.", "The magnetic order is undecided, since the lowest states are too close to rank with confidence.", "The gap depends on the order: in r²SCAN and on the same k-points, another state, with opposed spins and no net moment, has a gap that is 0.10 eV wider."], "on_the_method": {"known_error": "We have no test on magnets or on bands as narrow as its electrons' and holes', whose masses depend strongly on the functional, and whose real carriers often hop as small polarons."}}, "run_times": {"this_property": ["r²SCAN single point with band energies, 5 runs (12 atoms, 200 k-points, spin-polarised): from 20 s (bands at 1 k-point) to 63 s (bands at 320 k-points) on 16 vCPUs, summing to 3.2 min.", "BoltzTraP2, band interpolation and Boltzmann transport (12 atoms, 8 bands, 333 irreducible k-points): 5 s on 4 vCPUs (AMD EPYC).", "Together these used 52 vCPU-minutes."]}}